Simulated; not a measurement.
{"formula": "RbBiCr4O14", "space_group": "P2_1/c", "property": "point defect", "of": {"defect": "interstitial H"}, "method": {"name": "r²SCAN supercell at one k-point, searched from several starting structures in PBEsol, corrected for its size, and set against HSE06's band edges", "program": "VASP 6.6.1, with our DFT code for the band edges and the permittivity, our DFT code for the search for higher spins, and pydefect 0.10.1 for the correction"}, "notes": ["Charges from +1 to −1 were calculated, in a supercell of 160 atoms whose images lie 12.0 Å apart. There, at one mean-value k-point, away from Γ, VASP relaxed eleven defect structures with PBEsol, and then, with r²SCAN, the best at each charge that the defect held. A relaxation stops, often at its first step in the second functional, once it is predicted to gain under 4 meV more in the first or 8 meV in the second, and that gain is counted. One that runs out of steps may have up to 50 meV left. The size correction (after Kumagai and Oba) uses a static permittivity of 8 to 22 by axis.", "Only its likeliest places were calculated, so a lower one may have been missed. Only the nearest neighbours are listed, so longer bonds may be left out. In such a compound of Bi and Cr, HSE06's gap may be too wide as well as too narrow, and the levels' depths err with it. The edges' error also passes into the formation energies of charged states, and of those with a shallow or localised carrier."], "caution": "Some of these results are doubtful; see the notes after them.", "structure": {"cell": {"a": 8.88, "b": 17.04, "c": 8.3, "beta": 91.71}, "sites": [["Rb", "4e", -0.0029, 0.1234, 0.2639], ["Bi", "4e", 0.4913, 0.1245, 0.2911], ["Cr", "4e", 0.2341, 0.0518, 0.6315], ["Cr", "4e", 0.2695, 0.7033, 0.8377], ["Cr", "4e", 0.2846, 0.1845, 0.9159], ["Cr", "4e", 0.2984, 0.5589, 0.5871], ["O", "4e", 0.0566, 0.0476, 0.6387], ["O", "4e", 0.1267, 0.7066, 0.9466], ["O", "4e", 0.126, 0.2217, 0.8736], ["O", "4e", 0.1637, 0.5176, 0.4907], ["O", "4e", 0.2243, 0.6444, 0.6706], ["O", "4e", 0.2794, 0.1, 0.4705], ["O", "4e", 0.3035, 0.5369, 0.1335], ["O", "4e", 0.2933, 0.1607, 0.1086], ["O", "4e", 0.308, 0.7071, 0.2755], ["O", "4e", 0.3096, 0.1007, 0.7994], ["O", "4e", 0.3663, 0.5016, 0.7269], ["O", "4e", 0.4099, 0.6643, 0.9348], ["O", "4e", 0.4172, 0.2449, 0.8711], ["O", "4e", 0.4299, 0.5839, 0.4642]], "relaxed_in": "r²SCAN", "starting_structure": "a measured one from the Crystallography Open Database"}, "values": {"host_band_gap_eV": 3.42, "stable_charges": null, "transition_levels": [{"charges": "+1/0", "above_valence_band_eV": 2.16, "below_conduction_band_eV": 1.26}], "formation_energy_with_fermi_level_at_valence_band_top_eV": {"+1": -1.28, "0": 0.88}, "formation_energy_with_fermi_level_in_mid_gap_eV": 0.43, "growth_for_these_energies": {"chemical_potentials_from_elements_at_0_K_eV": {"H": -1.56}, "in_equilibrium_with": ["solid Bi₂Cr₄O₁₅", "solid RbCr₃O₈ from the Materials Project", "solid RbBiCr₂O₈ from the Materials Project", "solid H₂O from the Materials Project"]}, "unpaired_electrons": {"+1": 0, "0": 1}, "capture_of_a_carrier": {"charge_before": 0, "captures": "hole", "zero_phonon_line_eV": 2.16, "relaxation_energy_eV": 1.22, "mean_phonon_energy_meV": null, "huang_rhys_factor": null, "classical_barrier_to_nonradiative_capture_eV": null, "emission_peak_if_radiative_eV": 0.94, "emission_width_at_300_K_eV": 0.75}}, "ground_state": {"method": "r²SCAN", "program": "our DFT code", "energy_above_hull_meV_per_atom": 1, "magnetic_order": "none"}, "notes_on_the_results": {"notes": ["Aligned by the mean electrostatic potential, HSE06's valence-band top lies 0.57 eV below r²SCAN's, and its conduction-band bottom 0.41 eV above r²SCAN's, whose gap is 2.44 eV with the supercell's settings. These values leave out spin–orbit coupling, which narrows the ground state's gap by 0.06 eV. Unless it is said below, a deep level stays put while those edges move, so its depth changes by that edge's shift.", "It isn't known whether the defect can turn negative.", "At a charge of +1, it has 1 O at 1.03 Å. At a charge of 0, with one unpaired electron and 78% of the atoms' spin on one Cr, it has 1 O at 0.98 Å.", "By these energies the crystal can't form from O₂ at 1000 K and 1 bar (−1.10 eV for O), so the growth that needs the least of that gas is taken, whether or not it is the best. From H₂ gas at 1000 K and 1 bar, whatever else that would form, H⁺ costs −2.14 eV with the Fermi level at the valence-band top.", "Where a closed shell's last filled and first empty orbitals lay close in energy and were at least partly localised, our DFT code relaxed it in r²SCAN both without spin and as a triplet. For the charge of −1, where they lay 0.03 eV apart, the triplet was then relaxed in VASP too, and there it puts an electron into the conduction band, and so isn't counted as a state of the defect; its total energy is 0.50 eV lower than the closed shell's. With the true, wider gap the defect might hold such a triplet, so the spin at −1 is unsure in r²SCAN. No state with opposed spins and no net moment was sought.", "For the charge of −1 the higher spin is passed over only for how its spread carriers are counted. With the true, wider gap the defect might hold them otherwise than in r²SCAN, and that spin might then be the lower. So the energy at a charge of −1 turns on that, and isn't settled. That leaves the list of stable charges unsettled.", "At a charge of 0 the defect can capture a hole from the valence-band top, which frees 2.16 eV. The atoms then rearrange, by 10.2 amu^½ Å in mass-weighted distance, and give 1.22 eV to phonons, so the emission peaks at 0.94 eV. Of that relaxation, 0.25 eV is the correction for the cell's size, mostly for the ions' polarisation beyond it. The motion and its forces are only those within the cell. An atom moves by 1.5 Å or more, so that distance is too long if a like site lies nearer. By the forces that set off that motion, the phonons' mean energy is 73 meV, and so the Huang–Rhys factor is 17. That makes the band 0.70 eV wide at half its height in the cold, and 0.75 eV at 300 K. The two states' parabolas cross 0.18 eV up, which is the classical barrier to capture without light. Any error in HSE06's gap passes into these energies. One pair of parabolas doesn't describe so long a move, so the phonons' energy, the Huang–Rhys factor and the barrier can't be trusted. The hole is taken from its band's edge, though by this method it first traps itself in this crystal, by 0.52 eV, which would lower the zero-phonon line by as much. In our tests in GaN, this method's emission peaks were 0.15 to 0.9 eV too low.", "These numbers aren't settled, and are only for information. The charges that came out stable are +1 and 0. With the Fermi level at the valence-band top, the formation energy came out at 4.35 eV at a charge of −1.", "Steam and hydrogen's other gaseous compounds are counted only as solids at 0 K, so in a crystal that hydrogen reduces easily the true formation energy is higher. With the Fermi level less than 1.28 eV above the valence-band top its energy is below zero, so it would form until it had pushed the Fermi level back.", "The remaining notes are on the crystal's structure and ground state.", "Without spin–orbit coupling, a wide gap in r²SCAN of an oxide of Bi is typically within about 10% of the measured edge of absorption."], "on_the_method": {"known_error": "This sort of defect wasn't checked systematically, but donors' levels deeper than 0.1 eV were 0.4 eV from measured ones on average, and anion vacancies' 0.6 eV; formation energies were 0.5 eV off for Schottky and Frenkel pairs, nearly all in halides, and a like calculation of neutral oxygen vacancies was 0.8 eV off."}}, "run_times": {"this_property": ["Our DFT code, r²SCAN single point (80 atoms, 8 k-points): 13 s on 16 vCPUs (AMD EPYC).", "Our DFT code, HSE06 single point with band energies (80 atoms, 4 k-points, bands at 3 k-points): 6.7 min on 32 vCPUs (AMD EPYC).", "Our DFT code, r²SCAN single point with band energies (80 atoms, 16 k-points, bands at 4 k-points): 65 s on 16 vCPUs (Intel Xeon).", "Our DFT code, r²SCAN DFPT Γ-point phonons, permittivity and Born charges with their ground state (80 atoms, 18 k-points, further k-points of its own for the field's response): 21 min on 16 vCPUs (AMD EPYC).", "pydefect, finite-size charge corrections, 15 runs: 2 to 5 s each on 4 vCPUs (AMD EPYC), summing to 36 s.", "Our DFT code, r²SCAN relaxation of a supercell's atoms, to compare its spins (161 atoms, 1 k-point, 5 steps): 26 min on 4 vCPUs (Intel Xeon).", "Our DFT code, r²SCAN relaxation of a supercell's atoms, to compare its spins (161 atoms, 1 k-point, spin-polarised, 16 steps): 22 min on 16 vCPUs (Intel Xeon).", "Its runs, timed or not, include those on the perfect crystal, and any on an element, but not those behind its hull of competing phases."]}}